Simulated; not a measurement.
{"formula": "Zn3Te2Se", "space_group": "Cc", "property": "point defect", "of": {"defect": "N on Te's site", "site": ["Te", "4a", 0.3854, 0.253, 0.6371]}, "method": {"name": "HSE06 supercell at one k-point, with the atoms held where r²SCAN+rVV10 left them after a search in PBEsol, and corrected for its size", "program": "VASP 6.6.1, with our DFT code for the band gap and the permittivities, and pydefect 0.10.1 for the correction", "known_error": "Only two deep acceptors' levels were checked, which were 0.06 and 0.13 eV deeper than measured."}, "notes": ["Only the nearest neighbours are listed, so longer bonds may be left out.", "A shallow level's depth isn't the hybrid's own, since the model takes its mass and permittivity from the study in r²SCAN.", "The remaining notes are on the crystal's structure and ground state.", "The gap in r²SCAN+rVV10 is typically 20 to 30% too narrow, by our tests.", "With spin–orbit coupling a gap in r²SCAN+rVV10 is usually too narrow, so it needn't be nearer the real one than the gap without."], "caution": "Some of these results are doubtful; see the notes after them.", "values": {"host_band_gap_eV": 2.23, "stable_charges": [0, -1], "transition_levels": [{"charges": "0/-1", "above_valence_band_eV": 0.06, "below_conduction_band_eV": 2.17, "kind": "shallow acceptor"}]}, "structure": {"cell": {"a": 7.269, "b": 12.589, "c": 7.265, "beta": 109.43}, "sites": [["Zn", "4a", 0, 0.0751, 0], ["Zn", "4a", 0.0044, 0.2396, 0.5187], ["Zn", "4a", 0.0268, 0.4165, 0.0199], ["Te", "4a", 0.3847, 0.0846, 0.1374], ["Te", "4a", 0.3854, 0.253, 0.6371], ["Se", "4a", 0.3853, 0.42, 0.1382]], "relaxed_in": "r²SCAN+rVV10", "starting_structure": "a calculated one from the Alexandria database"}, "ground_state": {"method": "r²SCAN+rVV10", "program": "our DFT code", "energy_above_hull_meV_per_atom": 13, "magnetic_order": "none"}, "notes_on_the_results": {"notes": ["Charges from +1 to −1 were calculated, in a supercell of 48 atoms whose images lie 11.1 Å apart. There, at one mean-value k-point, away from Γ, VASP relaxed nine defect structures with PBEsol, and then, with r²SCAN+rVV10, the best at each charge that the defect held. A relaxation stops, often at its first step in the second functional, once it is predicted to gain under 4 meV more in the first or 8 meV in the second, and that gain is counted. One that runs out of steps may have up to 50 meV left. The size correction (after Kumagai and Oba) uses a static permittivity of 10.1 to 10.2 by axis. Of two sites it is on the one that is lowest at a charge of −1, by 0.01 eV in PBEsol. Its other charges were started only there, and on another site its levels may differ.", "VASP then ran HSE06 on two of the defect's structures and on the perfect cell, with the atoms held. Those are the states that were stable in r²SCAN or might become so, and the hybrid hasn't tested any other charge. The valence-band top is the perfect cell's highest level, moved by r²SCAN's step from its k-point to the true top, and the gap of 2.2 eV is HSE06's by our DFT code. These values leave out spin–orbit coupling, which narrows the ground state's gap by 0.21 eV.", "As the Fermi level rises through the gap, the defect's charge goes from 0 to −1. (0/−1) is shallow: no deeper state of its hole was found, and a hydrogen-like model with a calculated band mass of 0.41 free-electron masses binds it by roughly 0.055 eV. No positive state was found to be stable in the gap.", "Counting from the valence-band top, the study from r²SCAN+rVV10's energies, in the same gap, has (0/−1) shallow, about 0.055 eV from the valence-band top by a hydrogen-like model.", "At a charge of −1, it has 4 Zn at 1.98 Å, where Te had 4 Zn at 2.62 Å.", "In HSE06 some of the charge is in a band at a charge of 0, so that state is left out.", "These further numbers aren't settled. A state at a charge of 0 isn't counted, since some of the charge is in a band. If it is counted, then by HSE06's own states, at 0 and −1, (0/−1) lies 0.13 eV above the valence-band top. The energy of so spread a hole depends on the cell. At its one k-point, the perfect crystal's highest filled level lies 0.08 eV below the valence-band top, and the hole gains up to 0.10 eV by exchange with itself."]}, "run_times": {"this_property": ["Our DFT code, r²SCAN single point, 2 runs (12 atoms): 22 s (5×5×5 k-mesh) and 29 s (36 k-points) on 4 vCPUs.", "Our DFT code, r²SCAN single point with band energies, 2 runs (12 atoms, 36 k-points): 11 s (bands at 83 k-points) and 11 s (bands at 19 k-points) on 16 vCPUs (AMD EPYC).", "Our DFT code, r²SCAN single point with band energies (12 atoms, 4×4×4 k-mesh, bands at 4 k-points): 25 s on 4 vCPUs (AMD EPYC).", "Our DFT code, HSE06 single point with band energies (12 atoms, 36 k-points, bands at 2 k-points): 2.5 min on 16 vCPUs (AMD EPYC).", "Our DFT code, r²SCAN DFPT Γ-point phonons, permittivity and Born charges with their ground state (12 atoms, 60 k-points, 5×5×5 k-mesh for the density and further k-points of its own for the field's response): 3.7 min on 16 vCPUs (AMD EPYC).", "pydefect, finite-size charge corrections, 9 runs: 2 s each on 4 vCPUs (AMD EPYC), summing to 18 s.", "Its runs, timed or not, include those on the perfect crystal, and the semilocal search for the defect's structures."]}}